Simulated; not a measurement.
{"formula": "Ba4FeTaO8", "space_group": "Cmmm", "property": "surface energy and band edges", "of": {"face": "(1 1 1)", "termination": "O, with 2 Ba at 0.52 Å beneath it as cut"}, "method": {"name": "r²SCAN+U (U = 2.5 eV on Fe) on a slab, with HSE06 for the band edges that are marked so", "program": "dft", "known_error": "Magnets with a gap are untested, and on ten faces of other crystals ionisation energies were on average 0.8 eV too low in r²SCAN and 0.4 eV off in HSE06, and up to 1.7 and 1.1 too low. No slab in those tests had a U."}, "notes": ["The slab was started in the crystal's magnetic order, and no other was tried at the face.", "The moments are sizes, for each element's outermost atoms, however deep those lie. Each is within a sphere whose radius is about 0.4 of its atom's shortest bond, so a change in that bond at the face changes the value by that alone.", "The cut parts a slightly buckled plane of atoms, and a face that ends in the whole plane can have very different values.", "The cut breaks 28.1 Ba–O (2.80 to 2.88 Å) and 3.5 Fe–O (2.09 Å) bonds per nm², for the two new faces together.", "With a U, the d or f electrons at a face may have several states, and no other was sought.", "The slab is bare and stoichiometric. A learned potential (PET-OMat) chose its cut and starting positions, from which r²SCAN+U relaxed it, with its middle held. A reconstruction may have been missed.", "The values leave out spin–orbit coupling.", "The remaining notes are on the crystal's structure and ground state.", "In our tests on oxides, the gap in r²SCAN with a U missed measured ones by 0.5 eV on average, and was about as often too wide as too narrow.", "r²SCAN+U can choose the wrong magnetic order, or give one to a crystal that really has none."], "values": {"surface_energy_J_per_m2": 0.9, "ionisation_energy_eV": 3.61, "electron_affinity_eV": 1.4, "ionisation_energy_hse06_eV": 4.3, "electron_affinity_hse06_eV": 1.12, "gap_at_face_eV": 2.21, "tensile_surface_stress_averaged_over_directions_N_per_m": 1.0, "outer_atoms_move_out_from_slab_middle_A": {"O": -0.04}, "moment_within_spheres_of_topmost_atoms_μB": {"Fe": 3.82}, "their_moment_within_spheres_in_the_crystal_μB": {"Fe": 4.0}}, "structure": {"cell": {"a": 5.761, "b": 13.352, "c": 5.758}, "sites": [["Ba", "4i", 0, 0.3531, 0], ["Ba", "4j", 0, 0.1445, 0.5], ["Fe", "2a", 0, 0, 0], ["Ta", "2c", 0.5, 0, 0.5], ["O", "4i", 0, 0.1522, 0], ["O", "4j", 0, 0.3489, 0.5], ["O", "8o", 0.2556, 0, 0.2566]], "relaxed_in": "r²SCAN+U (U = 2.5 eV on Fe)", "starting_structure": "a calculated one, made by putting other elements into a structure from the Materials Project or the Crystallography Open Database and relaxing it with the learned potential PET-OMat", "slab": {"atoms": 140, "thickness_A": 19.5, "surface_cell": {"a": 9.27, "b": 12.35, "gamma": 96.8}}}, "ground_state": {"method": "r²SCAN+U", "program": "dft", "energy_above_hull_meV_per_atom": 0, "magnetic_order": "antiferromagnetic"}, "run_times": {"this_property": ["The learned potential PET-OMat, first guess at the structure, which DFT may not use (28 atoms): 13 s on 4 vCPUs (AMD EPYC).", "The learned potential PET-OMat, screening and relaxations of candidate slabs, 5 runs: from 8 s (at most 96 atoms) to 3.1 min (at most 96 atoms, 7 faces) on 16 vCPUs, summing to 8.9 min.", "r²SCAN+U relaxation in a fixed cell, 6 runs (spin-polarised, cell with vacuum): from 78 s (56 atoms, 6 k-points, 5 steps) to 17 min (168 atoms, 4 k-points, 8 steps) on 16 vCPUs, summing to 47 min.", "r²SCAN+U single point, 12 runs (spin-polarised): from 30 s (28 atoms, 36 k-points) to 13 min (168 atoms, 4 k-points, cell with vacuum) on 16 vCPUs (Intel Xeon), summing to 33 min.", "r²SCAN+U single point with band energies, 4 runs (spin-polarised): from 15 s (28 atoms, 18 k-points, bands at 1 k-point) to 27 min (168 atoms, 4 k-points, bands at 14 k-points, cell with vacuum) on 16 vCPUs (Intel Xeon), summing to 45 min.", "HSE06 single point with band energies (28 atoms, 18 k-points, bands at 6 k-points, spin-polarised): 83 s on 16 vCPUs (Intel Xeon).", "HSE06 single point, 3 runs (spin-polarised, cell with vacuum): from 6.3 min (84 atoms, 2 k-points) to 23 min (112 atoms, 2 k-points) on 16 vCPUs (Intel Xeon), summing to 38 min.", "Together these used 46 vCPU-hours.", "These runs were for 3 cuts of its faces together."]}}